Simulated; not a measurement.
{"material": "amorphous SiO₂/largely crystalline HfO₂ with an oxide layer of 75% V and 25% Ca", "family": "dipole layers between amorphous silica and largely crystalline hafnia", "design": {"dopant": "Ca", "codopant": "V", "share": 75}, "added_cations_1e14_per_cm2": {"Ca": 1.81, "V": 5.44}, "method": "Learned potentials made this structure. NEP89 quenched the two films, and PET-MAD relaxed them, and then, with every mass set to 25 u, melted the middle of the stack at 5000 K, held it at 3200 K for 4.5 ps, cooled it to 1400 K in 9 ps and then to 100 K, and relaxed it. r²SCAN at 500 eV (PAW, Γ point, dipole correction) then relaxed it for up to 12 steps, towards 0.12 eV/Å. Atoms tagged 0 stayed where the potentials put them, and those tagged 2 moved as one body. The undoped stacks' and crystalline oxides' values were calculated beforehand in the DFT code, with the same PAW files. A threshold shift is the vacuum step of a blank, which is the same stack with a layer of HfO₂, less this stack's.", "check_against_measurements": "This method missed its check: for six elements, differences between mean shifts were 0.32 V off, where 0.25 was allowed and predicting no change gives 0.44. That supports a large change's direction, and not its size. The other quantities are unchecked. No measured shift was compared for Ca. No measured shift was compared for V.", "limits": "There is no silicon channel, gate metal or fixed charge, and the layer was put at the interface by hand. The potentials have no explicit long-range electrostatics. PET-MAD's energies favour large dipoles more than r²SCAN's do, so it probably exaggerates differences between layers. The slab's free faces can set its gap. The melt's height is fixed by an assumed volume for each oxide, which the added thickness mostly repeats.", "note": "This is one small glass. Its step scatters from glass to glass by 0.6 to 1.2 V, depending on the layer, so only the mean of many is a prediction. A state's shares are as the DFT code divides it among the atoms, and another division would give other shares.", "zero_of_the_shifts": "The blank only adds HfO₂ to HfO₂, which should shift nothing, yet its vacuum step lies 0.26 ± 0.05 V from that of the stack with no layer, for an unknown cause. So the zero of these shifts is unsure by about that much, and those from the blank were mostly more negative than the measured ones.", "threshold_shift_of_all_cells_V": {"mean": -0.392, "standard_error": 0.072, "cells": 125, "mean_from_the_stack_with_no_layer": -0.116}, "r2SCAN": {"vacuum_step_hafnia_less_silica_eV": -1.475, "slab_gap_eV": 2.494, "highest_filled_state_shares": {"Si": 0.0, "O": 0.95, "Hf": 0.04, "Ca": 0.0, "V": 0.01}, "lowest_empty_state_shares": {"Si": 0.01, "O": 0.27, "Hf": 0.02, "Ca": 0.0, "V": 0.7}, "threshold_shift_V": -0.457, "largest_force_left_eV_per_angstrom": 0.073, "dopants": {"Ca": {"effective_coordination_number": 5.27, "oxygen_bond_angstrom": 2.37, "share_of_its_oxygens_on_Si": 0.33, "share_of_its_oxygens_on_Hf": 0.56}, "V": {"effective_coordination_number": 3.79, "oxygen_bond_angstrom": 1.702, "share_of_its_oxygens_on_Si": 0.33, "share_of_its_oxygens_on_Hf": 0.54}}, "Si_O_Si_bridges": 42, "oxygens_on_one_Si": 13, "O_O_bonds": 0}, "structure_from_the_learned_potentials": {"cell_angstrom": [10.5, 10.5, 30.0], "elements": "Si O O O O Si Si O O O Si O Si O O Si Si O Si Si O O O O O O O Si O O Si O O O O O O O Si O Si Si O O Si O Si O O O O Si O O O O Si O O O Si O O Si O O Si O O Si Si Si O Hf Hf O O O O O O O O Hf O Hf O O O O O Hf O Hf O Hf O O O O O Hf Hf O O Hf Hf O O O O O Hf Hf O O O O Hf Hf O O O O Hf Hf O O O O Hf Hf O O Hf Hf O Hf Hf O O O Hf O Ca O O O O O O O O O O V O O O O Ca V O V O V V V O", "tags": "0000010110110111001010101011001011000011011001010110110111100001101001002212221211111122212121211221211122121112221111221221121112222221122122111111111111111111111111111", "positions_angstrom": [[2.89, 8.423, 6.033], [7.888, 6.806, 6.382], [8.286, 2.009, 7.36], [9.665, 8.575, 5.885], [4.387, 8.602, 5.458], [8.596, 10.121, 13.624], [6.776, 9.222, 8.915], [4.048, 3.306, 10.227], [2.701, 6.05, 12.97], [8.072, 8.752, 8.051], [10.405, 8.724, 11.51], [10.336, 5.13, 10.696], [1.938, 3.24, 7.1], [6.913, 0.168, 9.593], [7.488, 3.272, 15.637], [9.308, 6.196, 10.08], [1.843, 8.073, 8.574], [3.144, 2.26, 6.621], [7.551, 5.149, 12.185], [1.388, 6.0, 6.575], [5.704, 1.604, 11.227], [4.971, 0.527, 5.868], [1.232, 8.015, 12.066], [1.742, 9.541, 5.676], [7.992, 6.197, 11.03], [8.966, 5.626, 8.57], [9.891, 7.723, 10.297], [0.059, 3.876, 11.72], [0.643, 9.047, 8.033], [0.4, 2.81, 6.796], [0.409, 1.185, 10.352], [2.182, 4.626, 6.338], [4.036, 8.13, 11.938], [9.384, 1.024, 13.924], [7.006, 9.18, 5.623], [5.868, 2.868, 6.312], [1.496, 6.551, 8.107], [10.315, 5.756, 6.278], [2.668, 7.666, 12.705], [5.827, 8.267, 9.93], [8.16, 8.385, 6.457], [6.288, 1.216, 12.706], [7.027, 2.472, 13.378], [10.125, 0.452, 6.406], [8.85, 5.644, 6.946], [2.002, 1.524, 10.33], [0.329, 9.528, 6.496], [2.709, 8.158, 9.938], [4.987, 1.571, 8.372], [10.172, 2.348, 11.226], [2.655, 8.432, 14.101], [9.874, 1.693, 7.377], [0.19, 10.188, 10.889], [4.269, 10.253, 10.174], [2.157, 7.042, 5.598], [7.045, 5.688, 13.6], [4.256, 8.645, 10.4], [1.759, 3.88, 11.383], [9.41, 8.97, 12.773], [5.635, 9.435, 7.788], [4.702, 1.822, 6.779], [6.578, 3.609, 8.674], [3.113, 8.473, 7.65], [2.784, 8.426, 15.696], [7.308, 10.454, 12.667], [1.97, 3.516, 8.685], [2.455, 3.085, 10.165], [10.328, 1.296, 8.862], [8.047, 4.34, 6.482], [5.415, 0.846, 9.802], [7.188, 3.207, 7.204], [5.518, 9.542, 6.175], [3.513, 2.094, 22.714], [0.012, 0.624, 24.107], [10.343, 9.815, 20.472], [7.008, 2.094, 22.719], [5.258, 4.581, 24.484], [5.264, 7.023, 24.535], [5.52, 8.542, 20.897], [5.264, 9.831, 24.48], [2.902, 0.482, 18.973], [7.729, 4.029, 18.378], [4.886, 0.579, 20.562], [3.668, 9.511, 20.282], [3.804, 8.097, 18.897], [10.21, 5.142, 20.367], [0.01, 4.622, 22.527], [0.007, 7.345, 22.722], [0.018, 9.873, 22.523], [0.343, 8.763, 18.804], [1.765, 9.828, 24.478], [7.772, 9.967, 17.092], [3.51, 4.623, 22.529], [0.848, 4.264, 17.045], [0.01, 2.097, 22.721], [7.029, 7.636, 19.78], [6.051, 0.299, 16.398], [3.511, 7.343, 22.724], [8.758, 4.582, 24.483], [10.426, 3.776, 18.888], [7.015, 7.341, 22.716], [8.999, 2.911, 14.254], [4.626, 6.65, 17.864], [1.75, 9.062, 20.939], [1.765, 1.77, 24.531], [3.513, 0.624, 24.106], [3.415, 4.72, 20.317], [8.757, 7.026, 24.542], [0.323, 6.149, 17.896], [5.687, 5.932, 19.783], [8.778, 8.572, 20.869], [3.517, 9.868, 22.524], [7.011, 5.875, 24.111], [8.759, 3.212, 23.009], [7.031, 2.189, 19.784], [6.516, 7.542, 17.825], [3.449, 9.91, 15.979], [8.905, 0.77, 20.647], [7.01, 0.626, 24.11], [8.76, 8.461, 23.007], [1.623, 5.596, 20.598], [1.758, 4.578, 24.483], [8.765, 9.834, 24.475], [3.456, 5.079, 18.4], [6.908, 4.309, 20.305], [1.76, 8.459, 23.007], [5.126, 3.62, 20.921], [8.372, 6.051, 20.151], [8.874, 3.587, 20.906], [5.258, 1.775, 24.537], [5.26, 3.214, 23.009], [5.264, 8.46, 23.008], [1.754, 7.02, 24.537], [7.011, 9.871, 22.526], [0.006, 5.874, 24.112], [6.782, 0.358, 20.618], [2.368, 2.953, 20.393], [1.762, 3.212, 23.007], [3.508, 5.873, 24.114], [5.554, 8.766, 14.75], [8.759, 1.774, 24.536], [7.012, 4.619, 22.528], [8.998, 2.202, 19.178], [0.452, 3.854, 13.376], [7.261, 7.248, 15.262], [8.156, 9.489, 15.046], [6.267, 4.379, 11.514], [8.841, 4.129, 12.462], [8.575, 5.653, 16.249], [4.99, 5.687, 9.454], [2.015, 2.669, 17.562], [5.054, 0.807, 13.75], [8.771, 1.02, 17.569], [9.017, 8.242, 17.067], [1.255, 8.345, 16.268], [0.106, 7.814, 17.472], [3.676, 7.211, 16.211], [3.4, 3.551, 13.824], [5.888, 5.291, 16.412], [10.131, 3.347, 15.901], [5.602, 4.011, 14.313], [5.001, 10.222, 15.179], [1.847, 4.99, 15.374], [7.438, 4.583, 16.752], [0.434, 1.134, 19.42], [1.975, 1.85, 19.058], [5.49, 4.274, 9.924], [2.138, 4.575, 13.755], [7.182, 9.684, 19.037]]}, "structure_after_r2SCAN": {"cell_angstrom": [10.5, 10.5, 30.0], "elements": "Si O O O O Si Si O O O Si O Si O O Si Si O Si Si O O O O O O O Si O O Si O O O O O O O Si O Si Si O O Si O Si O O O O Si O O O O Si O O O Si O O Si O O Si O O Si Si Si O Hf Hf O O O O O O O O Hf O Hf O O O O O Hf O Hf O Hf O O O O O Hf Hf O O Hf Hf O O O O O Hf Hf O O O O Hf Hf O O O O Hf Hf O O O O Hf Hf O O Hf Hf O Hf Hf O O O Hf O Ca O O O O O O O O O O V O O O O Ca V O V O V V V O", "tags": "0000010110110111001010101011001011000011011001010110110111100001101001002212221211111122212121211221211122121112221111221221121112222221122122111111111111111111111111111", "positions_angstrom": [[2.89, 8.423, 6.033], [7.888, 6.806, 6.382], [8.286, 2.009, 7.36], [9.665, 8.575, 5.885], [4.387, 8.602, 5.458], [8.625, 10.081, 13.564], [6.776, 9.222, 8.915], [4.058, 3.324, 10.223], [2.737, 6.032, 12.78], [8.072, 8.752, 8.051], [10.439, 8.73, 11.466], [10.386, 5.132, 10.644], [1.938, 3.24, 7.1], [6.925, 0.17, 9.58], [7.667, 3.316, 15.548], [9.355, 6.21, 10.056], [1.843, 8.073, 8.574], [3.144, 2.26, 6.621], [7.583, 5.157, 12.139], [1.388, 6.0, 6.575], [5.743, 1.641, 11.194], [4.971, 0.527, 5.868], [1.262, 8.075, 12.078], [1.742, 9.541, 5.676], [8.065, 6.248, 11.039], [8.966, 5.626, 8.57], [9.982, 7.721, 10.238], [0.058, 3.894, 11.692], [0.643, 9.047, 8.033], [0.4, 2.81, 6.796], [0.42, 1.197, 10.344], [2.182, 4.626, 6.338], [4.064, 8.167, 11.927], [9.453, 0.956, 13.861], [7.006, 9.18, 5.623], [5.868, 2.868, 6.312], [1.496, 6.551, 8.107], [10.315, 5.756, 6.278], [2.7, 7.663, 12.663], [5.836, 8.271, 9.93], [8.16, 8.385, 6.457], [6.36, 1.291, 12.662], [7.174, 2.528, 13.282], [10.125, 0.452, 6.406], [8.85, 5.644, 6.946], [2.011, 1.541, 10.337], [0.329, 9.528, 6.496], [2.722, 8.165, 9.932], [4.987, 1.571, 8.372], [10.174, 2.362, 11.21], [2.707, 8.31, 14.11], [9.874, 1.693, 7.377], [0.217, 10.202, 10.875], [4.284, 10.273, 10.178], [2.157, 7.042, 5.598], [6.989, 5.65, 13.531], [4.269, 8.662, 10.39], [1.781, 3.897, 11.381], [9.369, 8.929, 12.664], [5.635, 9.435, 7.788], [4.702, 1.822, 6.779], [6.578, 3.609, 8.674], [3.113, 8.473, 7.65], [3.076, 8.376, 15.66], [7.314, 10.478, 12.662], [1.97, 3.516, 8.685], [2.472, 3.094, 10.158], [10.328, 1.296, 8.862], [8.047, 4.34, 6.482], [5.433, 0.857, 9.794], [7.188, 3.207, 7.204], [5.518, 9.542, 6.175], [3.888, 2.242, 22.553], [0.388, 0.772, 23.946], [10.728, 9.917, 20.316], [7.384, 2.242, 22.557], [5.633, 4.73, 24.323], [5.639, 7.171, 24.374], [5.85, 8.614, 20.757], [5.64, 9.979, 24.319], [3.343, 0.58, 18.706], [8.275, 4.207, 18.194], [5.257, 0.731, 20.44], [4.063, 9.66, 20.126], [4.16, 8.245, 18.735], [10.583, 5.196, 20.087], [0.385, 4.77, 22.366], [0.382, 7.493, 22.56], [0.393, 10.021, 22.362], [0.708, 8.442, 18.96], [2.14, 9.976, 24.317], [7.928, 9.896, 17.018], [3.885, 4.771, 22.367], [1.065, 4.202, 16.85], [0.386, 2.245, 22.56], [7.438, 7.82, 19.674], [6.224, 0.299, 16.317], [3.886, 7.491, 22.563], [9.134, 4.73, 24.321], [10.905, 3.638, 18.762], [7.39, 7.489, 22.554], [9.133, 2.862, 14.167], [5.033, 6.786, 17.797], [2.154, 9.274, 20.783], [2.14, 1.918, 24.369], [3.889, 0.772, 23.944], [3.736, 4.655, 20.148], [9.132, 7.174, 24.38], [0.463, 5.981, 17.871], [6.233, 6.114, 19.508], [9.134, 8.723, 20.736], [3.892, 10.016, 22.362], [7.386, 6.023, 23.95], [9.134, 3.36, 22.848], [7.404, 2.376, 19.575], [6.889, 7.872, 17.609], [3.597, 9.924, 15.878], [9.308, 0.911, 20.467], [7.385, 0.774, 23.948], [9.136, 8.61, 22.845], [1.986, 5.571, 20.429], [2.134, 4.726, 24.322], [9.14, 9.982, 24.313], [3.92, 5.188, 18.303], [7.345, 4.47, 20.13], [2.135, 8.607, 22.845], [5.544, 3.803, 20.76], [8.791, 6.199, 20.018], [9.256, 3.703, 20.722], [5.634, 1.923, 24.376], [5.635, 3.362, 22.848], [5.639, 8.608, 22.846], [2.13, 7.168, 24.375], [7.387, 10.019, 22.365], [0.381, 6.022, 23.951], [7.158, 0.618, 20.52], [2.745, 2.9, 20.106], [2.137, 3.36, 22.846], [3.883, 6.021, 23.953], [5.642, 8.943, 14.487], [9.134, 1.922, 24.375], [7.387, 4.767, 22.366], [9.362, 2.229, 18.923], [0.499, 3.813, 13.338], [7.209, 7.276, 15.07], [8.248, 9.388, 14.976], [6.351, 4.382, 11.397], [8.908, 4.19, 12.431], [8.839, 5.777, 15.9], [4.993, 5.711, 9.396], [2.385, 2.703, 17.246], [5.133, 1.039, 13.756], [8.957, 0.988, 17.421], [9.418, 8.362, 17.113], [1.646, 8.183, 16.419], [0.404, 7.711, 17.525], [4.141, 7.251, 16.057], [3.535, 3.567, 13.626], [6.246, 5.395, 16.402], [10.248, 3.28, 15.859], [5.697, 3.931, 14.413], [5.125, 10.34, 15.096], [1.98, 4.988, 15.18], [7.814, 4.691, 16.586], [0.794, 1.021, 19.025], [2.306, 1.86, 18.743], [5.489, 4.298, 9.881], [2.238, 4.541, 13.554], [7.49, 9.847, 19.017]]}, "run_times": ["melt and quench of 2 cells with the learned potential PET-MAD, 64 runs (169 atoms): 3,159 to 12,857 s each on 4 vCPUs (AMD EPYC, Intel Xeon).", "r²SCAN relaxation, 128 runs (169 atoms): 112 to 1,063 s each on 16 vCPUs (AMD EPYC, Intel Xeon).", "HSE06 single point, 4 runs (169 atoms): 953 to 1,256 s each on 16 vCPUs (AMD EPYC, Intel Xeon)."]}